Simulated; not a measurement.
{"formula": "KNiPO4", "space_group": "R-3", "property": "altermagnetism and spin splitting", "method": {"name": "r²SCAN+U (U = 2.4 eV on Ni)", "program": "dft", "known_error": "Its classing of a given order agreed with a second analysis for all 137 antiferromagnets in our tests, so it is as sure as the calculated order and structure."}, "notes": ["These values belong to the calculated collinear order, which may well not be the real one, and another order would have others.", "The remaining notes are on the crystal's structure and ground state.", "In our tests on oxides of divalent Mn or Ni, the gap in r²SCAN with a U was mostly too narrow, by up to 1.8 eV.", "r²SCAN+U can choose the wrong magnetic order, or give one to a crystal that really has none."], "structure": {"cell": {"a": 4.841, "c": 28.029}, "sites": [["K", "6c", 0, 0, 0.2109], ["Ni", "6c", 0, 0, 0.3349], ["P", "6c", 0, 0, 0.061], ["O", "6c", 0, 0, 0.1154], ["O", "18f", 0.0056, 0.3071, 0.9572]], "relaxed_in": "r²SCAN+U (U = 2.4 eV on Ni)", "starting_structure": "a calculated one from the Open Quantum Materials Database"}, "values": {"is_altermagnet": false, "largest_spin_moment_within_a_sphere_μB": 1.72}, "ground_state": {"method": "r²SCAN+U", "program": "dft", "energy_above_hull_meV_per_atom": 0, "magnetic_order": "antiferromagnetic"}, "notes_on_the_results": {"notes": ["In the calculated order, spins are opposed in all of the Ni–Ni pairs at 2.80 Å. The real crystal's pattern can be another.", "It isn't an altermagnet, since an inversion takes one spin's atoms to the other's, which makes the two spins' bands the same at every k-point. None of the orders that were searched is one."]}}